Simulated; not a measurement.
{"formula": "Ti2CrGa", "space_group": "P4/mmm", "property": "altermagnetism and spin splitting", "method": {"name": "r²SCAN", "program": "dft", "known_error": "Its classing of a given order agreed with a second analysis for all 137 antiferromagnets in our tests, so it is as sure as the calculated order and structure."}, "notes": ["The remaining notes are on the crystal's structure and ground state.", "r²SCAN puts the magnetic metals Cr, Fe and Co too low in energy beside many of their compounds, so one that has been made can seem unstable, most of all where that element is among its competing phases.", "r²SCAN can give a metal moments that are too large, or that the real one lacks, and can choose the wrong order."], "values": {"is_altermagnet": false, "largest_spin_moment_within_a_sphere_μB": 1.1}, "structure": {"cell": {"a": 3.145, "c": 5.992}, "sites": [["Ti", "2g", 0, 0, 0.2323], ["Cr", "1c", 0.5, 0.5, 0], ["Ga", "1d", 0.5, 0.5, 0.5]], "relaxed_in": "r²SCAN", "starting_structure": "a calculated one from the Alexandria database"}, "ground_state": {"method": "r²SCAN", "program": "dft", "energy_above_hull_meV_per_atom": 66, "magnetic_order": "antiferromagnetic"}, "notes_on_the_results": {"notes": ["In the calculated order, spins are parallel out to 4.45 Å, and opposed in all of the Cr–Cr pairs at 5.99 Å and in none at 6.29 Å. The real crystal's pattern can be another.", "It isn't an altermagnet, since a translation takes one spin's atoms to the other's, which makes the two spins' bands the same at every k-point. None of the orders that were searched is one."]}}